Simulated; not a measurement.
{"formula": "Sc8N5", "space_group": "R-3m", "property": "electron–phonon coupling and superconductivity", "method": {"name": "Harmonic phonons and their coupling to the electrons by linear response in r²SCAN, without spin–orbit coupling, and then the isotropic Eliashberg equations, with an assumed μ* of 0.13, the conventional value (arXiv:cond-mat/9604124), which we take at the phonons' root mean square energy", "program": "dft", "known_error": "In our tests on 39 superconductors it gave 0.3 to 5.5 times the measured transition temperature, and typically 1.3 times, on 20 its λ was typically 1.5 times the value inferred from experiment, and a few metals that hardly superconduct, or don't, got transitions of up to 12 K."}, "notes": ["The mesh of phonons stands for a supercell 13 Å wide. The electrons' smearing of 0.4 eV, with which the phonons were calculated, can hide a weak charge-density wave. For the sums over the Fermi surface, the phonons and their coupling were interpolated onto a much denser mesh.", "The anisotropic transition temperature is from equations that let the gap vary over the Fermi surface, and follow the density of states away from the Fermi level.", "A transition temperature of zero means that none was found down to 0.1 K."], "structure": {"cell": {"a": 3.213, "c": 63.502}, "sites": [["Sc", "6c", 0, 0, 0.0593], ["Sc", "6c", 0, 0, 0.1895], ["Sc", "6c", 0, 0, 0.3137], ["Sc", "6c", 0, 0, 0.4388], ["N", "3a", 0, 0, 0], ["N", "6c", 0, 0, 0.1247], ["N", "6c", 0, 0, 0.3751]], "relaxed_in": "r²SCAN", "starting_structure": "a calculated one, made by putting other elements into a structure from the Materials Project or the Crystallography Open Database and relaxing it with the learned potential PET-OMat"}, "values": {"electron_phonon_coupling_lambda": 0.32, "lambda_by_the_element_that_moves": {"Sc": 0.24, "N": 0.08}, "three_lowest_branches_share_of_lambda_percent": 14, "most_strongly_coupled_share_of_the_zone_that_gives_half_of_lambda_percent": 41, "superconducting_temperature_K": 0.0, "superconducting_temperature_at_other_mu_star_K": {"0.10": 0.34, "0.16": 0}, "superconducting_temperature_anisotropic_K": 0.15, "sommerfeld_coefficient_with_phonon_enhancement_mJ_per_K2_per_mol_of_formula_units": 20, "states_of_both_spins_at_fermi_level_per_eV_per_atom": 0.49, "plasma_energy_eV": 3.1, "root_mean_square_fermi_speed_1e6_m_per_s": 0.33, "coupling_weighted_logarithmic_mean_phonon_energy_meV": 33, "coupling_weighted_root_mean_square_phonon_energy_meV": 39, "lambda_times_mean_square_phonon_energy_meV2": 490, "phonon_energy_below_which_half_of_lambda_lies_meV": 34, "highest_phonon_energy_meV": 73}, "ground_state": {"method": "r²SCAN", "program": "dft", "energy_above_hull_meV_per_atom": 28, "magnetic_order": "none"}, "notes_on_the_results": {"notes": ["With an eighth of the points on the mesh for the Fermi surface, λ comes out 2% higher. The full mesh's density of states is within 3% of the converged one. The phonons' own mesh wasn't refined. At q = (0, 0, 1.5) and q = (0.5, 0, 0.5) in the reciprocal axes of the cell that is given, where a distortion would double the primitive cell, the phonons are merely interpolated, so an instability there could be missed."]}, "run_times": {"this_property": ["r²SCAN single point, 2 runs (13 atoms): 11 s (512 k-points) and 13 s (49 k-points) on 4 vCPUs.", "r²SCAN relaxation (13 atoms, 256 k-points, 4 steps): 23 s on 4 vCPUs (Intel Xeon Platinum 8259CL).", "r²SCAN DFPT electron–phonon coupling with its ground state, Boltzmann resistivity and Eliashberg equations (13 atoms, 432 k-points, 16-point q-mesh, 8,192-point fine k- and q-mesh): 9.9 h on 60 vCPUs (Intel Xeon).", "Together these used 592 vCPU-hours."]}}